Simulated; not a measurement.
{"formula": "BaYb(CN2)Cl2", "space_group": "Cm", "property": "refractive index and optical absorption", "method": {"name": "r²SCAN with spin–orbit coupling, by independent particles, with the shift that would give HSE06's gap without the coupling, and without excitons, local fields or phonons", "program": "dft", "known_error": "We have no test on compounds of ytterbium, and in our tests on 54 other crystals with direct gaps over 1.2 eV, it missed the refractive index measured below the gap by 3% on average."}, "notes": ["Each transition is smeared by 0.1 eV, which limits how well an onset is placed.", "HSE06 puts ytterbium's filled 4f levels too high, so a gap that starts from them is too narrow, and far too narrow with the coupling.", "The remaining notes are on the crystal's structure and ground state.", "r²SCAN binds trivalent Yb too weakly, by about 0.6 eV for each Yb atom beyond its usual error, and divalent YbCl₂ by 0.4, in our tests against measurement.", "r²SCAN puts ytterbium's filled 4f states too high, so the real gap may be much wider than r²SCAN's.", "With spin–orbit coupling a gap in r²SCAN is usually too narrow, so it needn't be nearer the real one than the gap without."], "caution": "Some of these results are doubtful; see the notes after them.", "values": {"refractive_index_at_long_wavelengths": 1.9, "electronic_permittivity": 3.6, "refractive_index_at_589_nm": 2.04, "refractive_index_at_589_nm_by_polarisation": {"along b": 1.96, "at 33° from c": 1.98, "at 25° from a": 2.16}, "birefringence_at_long_wavelengths": 0.201, "birefringence_at_589_nm": 0.204, "abbe_number": null, "onset_of_direct_absorption_at_1_per_μm_eV": 2.44, "onset_above_band_gap_eV": 0.09, "onset_of_direct_absorption_at_10_per_μm_eV": 2.71, "direct_absorption_at_589_nm_per_μm": 0, "efficiency_of_an_ideal_solar_cell_0.5_μm_thick_by_direct_absorption_percent": 13.0}, "structure": {"cell": {"a": 9.657, "b": 4.237, "c": 7.375, "beta": 97.91}, "sites": [["Ba", "2a", 0, 0, 0], ["Yb", "2a", 0.3644, 0, 0.5432], ["C", "2a", 0.677, 0, 0.7411], ["N", "2a", 0.5612, 0, 0.7926], ["N", "2a", 0.7928, 0, 0.6886], ["Cl", "2a", 0.0511, 0, 0.4354], ["Cl", "2a", 0.3118, 0, 0.1528]], "relaxed_in": "r²SCAN", "starting_structure": "a calculated one from the Open Quantum Materials Database"}, "ground_state": {"method": "r²SCAN", "program": "dft", "energy_above_hull_meV_per_atom": 84, "magnetic_order": "none"}, "notes_on_the_results": {"notes": ["The shift to HSE06's gap, of 2.04 eV, is probably set by d or f levels. It would then be false for the other transitions, and this spectrum far from the real one.", "Every transition is moved up by 2.04 eV, which without the coupling would make the least direct gap 2.84 eV, as in HSE06. The coupling narrows r²SCAN's least direct gap by 0.42 eV, to 0.38 eV, which the shift makes 2.42 eV. It narrows r²SCAN's band gap by 0.42 eV, and the same change turns the 2.77 eV in HSE06 into 2.35 eV.", "The polarisations' onsets lie close together: their spread, from where one reaches 1 per μm to where all do, is 0.05 eV.", "Up to 9 eV, the mean ε₂, smoothed by 0.1 eV, has peaks of 2.4 at 2.9 eV, 0.81 at 4.8 eV and 2.6 at 7.9 eV.", "The mean index rises by 0.2919 from 656 to 486 nm, for an Abbe number of 3.6, which doesn't count, since the crystal absorbs at or near those wavelengths.", "Sunlight (AM1.5G) offers 8.2 mA/cm² above the band gap of 2.35 eV, of which a film 500 nm thick on a mirror, with no reflection at its front, absorbs 6.9 by direct transitions. With only the radiative loss of a perfect absorber with that gap, a film's efficiency would be 13.0%. That is as uncertain as the absorption near the edge.", "Without the coupling, by the same functional and shift, absorption would reach 1 per μm at 2.91 eV, which is 0.14 eV above its band gap of 2.77 eV; the index at 589 nm would be 1.92; the Abbe number would be 11.8; a film's efficiency would be 5.5%.", "Local fields, which are strong in a molecule or a molecular ion, would lower the index most along its bonds, and can halve the birefringence. The shift exceeds the unshifted direct gap with the coupling, so the strength of the absorption near the edge is uncertain. r²SCAN misplaces the f levels of Yb, so the transitions from or to them are unreliable.", "HSE06's own gap with the coupling is 2.17 eV, where this spectrum takes 2.35."]}, "run_times": {"this_property": ["r²SCAN single point (7 atoms, 72 k-points): 14 s on 4 vCPUs (Intel Xeon).", "HSE06 single point with band energies (7 atoms, 108 k-points, bands at 7 k-points): 3.6 min on 16 vCPUs (Intel Xeon).", "r²SCAN+SOC single point with band energies (7 atoms, 108 k-points, with a search for the band edges over many further k-points): 21 s on 16 vCPUs (Intel Xeon).", "r²SCAN+SOC single point with independent-particle optics (7 atoms, 192 k-points, 5,184-point k-mesh for the optics, 78 empty bands): 38 min on 32 vCPUs (Intel Xeon).", "r²SCAN single point with independent-particle optics (7 atoms, 192 k-points, 5,184-point k-mesh for the optics, 70 bands): 44 s on 16 vCPUs (AMD EPYC).", "r²SCAN single point with independent-particle optics (7 atoms, 240 k-points, 70 bands, k·p interpolation between the k-points): 1.8 min on 4 vCPUs (Intel Xeon).", "Together these used 22 vCPU-hours."]}}